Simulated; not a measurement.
{"formula": "Cd4TeSeS2", "space_group": "I-42m", "property": "point defect", "of": {"defect": "Se on S's site"}, "method": {"name": "HSE06 supercell at one k-point, with the atoms held where r²SCAN+rVV10 left them after a search in PBEsol, and corrected for its size", "program": "VASP 6.6.1, with our DFT code for the band gap and the permittivities, and pydefect 0.10.1 for the correction", "known_error": "This sort of defect wasn't checked systematically, but donors' levels deeper than 0.1 eV were 0.3 eV from measured ones on average, and anion vacancies' 0.5 eV."}, "notes": ["Charges from +2 to −2 were calculated, in a supercell of 48 atoms whose images lie 11.4 Å apart. There, at one mean-value k-point, away from Γ, VASP relaxed 16 defect structures with PBEsol, and then, with r²SCAN+rVV10, the best at each charge that the defect held. A relaxation stops, often at its first step in the second functional, once it is predicted to gain under 4 meV more in the first or 8 meV in the second, and that gain is counted. One that runs out of steps may have up to 50 meV left. The size correction (after Kumagai and Oba) uses a static permittivity of 9.8.", "An electron that might trap itself beside it wasn't sought. Only the nearest neighbours are listed, so longer bonds may be left out.", "The remaining notes are on the crystal's structure and ground state.", "Without spin–orbit coupling, a narrow gap in r²SCAN+rVV10 of a compound of Sb, Te, Hg or Tl can be too wide as well as too narrow.", "With spin–orbit coupling a gap in r²SCAN+rVV10 is usually too narrow, so it needn't be nearer the real one than the gap without."], "structure": {"cell": {"a": 6.09, "c": 12.104}, "sites": [["Cd", "8i", 0.2392, 0.2392, 0.3644], ["Te", "2a", 0, 0, 0], ["Se", "2b", 0, 0, 0.5], ["S", "4d", 0, 0.5, 0.25]], "relaxed_in": "r²SCAN+rVV10", "starting_structure": "a calculated one from the Alexandria database"}, "values": {"host_band_gap_eV": 1.59, "stable_charges": [0], "transition_levels": []}, "ground_state": {"method": "r²SCAN+rVV10", "program": "our DFT code", "energy_above_hull_meV_per_atom": 24, "magnetic_order": "none"}, "notes_on_the_results": {"notes": ["VASP then ran HSE06 on one of the defect's structures and on the perfect cell, with the atoms held. Those are the states that were stable in r²SCAN or might become so, and the hybrid hasn't tested any other charge. The valence-band top is the perfect cell's highest level, moved by r²SCAN's step from its k-point to the true top, and the gap of 1.6 eV is HSE06's by our DFT code. These values leave out spin–orbit coupling, which narrows the ground state's gap by 0.14 eV.", "The defect is neutral at every Fermi level, with no level found in the gap. No positive state was found to be stable in the gap. No negative state was found to be stable in the gap.", "Counting from the valence-band top, the study from r²SCAN+rVV10's energies, in the same gap, has no level in the gap.", "At a charge of 0, it has 4 Cd at 2.65 Å, where S had 4 Cd at 2.56 Å."]}, "run_times": {"this_property": ["Our DFT code, r²SCAN single point, 2 runs (8 atoms): 6 s (75 k-points) and 24 s (200 k-points) on 4 vCPUs.", "Our DFT code, r²SCAN single point with band energies, 3 runs (8 atoms, 75 k-points): from 10 s (bands at 4 k-points) to 15 s (bands at 3 k-points) on 4 vCPUs (Intel Xeon), summing to 36 s.", "Our DFT code, HSE06 single point (8 atoms, 75 k-points): 44 s on 16 vCPUs (AMD EPYC).", "Our DFT code, r²SCAN DFPT Γ-point phonons, permittivity and Born charges with their ground state (8 atoms, 5×5×5 k-mesh, 8×8×8 k-mesh for the density and further k-points of its own for the field's response): 2.3 min on 16 vCPUs (AMD EPYC).", "pydefect, finite-size charge corrections, 13 runs: 2 to 3 s each on 4 vCPUs (AMD EPYC), summing to 37 s.", "Its runs, timed or not, include those on the perfect crystal, and the semilocal search for the defect's structures."]}}